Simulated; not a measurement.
{"formula": "Au4In3Sb", "space_group": "Pmm2", "property": "Mössbauer parameters", "of": {"nucleus": "197Au"}, "method": {"name": "r²SCAN", "program": "dft", "known_error": "Those of linear gold(I) were 11 to 38% too small, and those of square-planar gold(III) up to 1.9 mm/s off, most of all where the measured one is near zero."}, "notes": ["Spin–orbit coupling is left out, which can move the gradients at and beside Au, In and Sb. In our tests it moved some heavy elements' by next to nothing, and Bi's in Bi₂Se₃ by over half.", "The line was fitted to shifts from −1.47 to +2.45 mm/s, so one outside that range may be further off."], "caution": "Some of these results are doubtful; see the notes after them.", "structure": {"cell": {"a": 3.937, "b": 4.075, "c": 10.745}, "sites": [["Au", "1a", 0, 0, 0], ["Au", "1b", 0, 0.5, 0.1967], ["Au", "1c", 0.5, 0, 0.5089], ["Au", "1d", 0.5, 0.5, 0.6971], ["In", "1a", 0, 0, 0.7376], ["In", "1b", 0, 0.5, 0.457], ["In", "1c", 0.5, 0, 0.248], ["Sb", "1d", 0.5, 0.5, 0.9562]], "relaxed_in": "r²SCAN", "starting_structure": "a calculated one, made by putting other elements into a structure from the Materials Project or the Crystallography Open Database and relaxing it with the learned potential PET-OMat"}, "values": {"sites": {"Au1": {"isomer_shift_mm_per_s": null, "quadrupole_splitting_mm_per_s": -0.52, "Vzz_1e21_V_per_m2": -4.75, "asymmetry": 0.37, "Vzz_axis": "along b"}, "Au2": {"isomer_shift_mm_per_s": null, "quadrupole_splitting_mm_per_s": 0.94, "Vzz_1e21_V_per_m2": 8.6, "asymmetry": 0.45, "Vzz_axis": "along a"}, "Au3": {"isomer_shift_mm_per_s": null, "quadrupole_splitting_mm_per_s": 1.1, "Vzz_1e21_V_per_m2": 10.1, "asymmetry": 0.39, "Vzz_axis": "along a"}, "Au4": {"isomer_shift_mm_per_s": null, "quadrupole_splitting_mm_per_s": 1.21, "Vzz_1e21_V_per_m2": 11.1, "asymmetry": 0.34, "Vzz_axis": "along a"}}}, "ground_state": {"method": "r²SCAN", "program": "dft", "energy_above_hull_meV_per_atom": 34, "magnetic_order": "none"}, "notes_on_the_results": {"notes": ["The parameters are for atoms at rest. Velocities are for the γ ray of 77.3 keV. The splitting has the sign of eQVzz, for the ground level's tabulated quadrupole moment Q of +547 mb (Stone, IAEA, INDC(NDS)-0833, 2021). A site's number counts its element's sites in the structure's order.", "At Au1 the isomer shift comes out as +2.90 mm/s.", "At Au1, a coarser mesh of k-points changes the quadrupole splitting by 0.09 mm/s.", "At Au2 the isomer shift comes out as +3.62 mm/s.", "At Au3 the isomer shift comes out as +3.65 mm/s.", "At Au4 the isomer shift comes out as +3.10 mm/s.", "By Löwdin's projections in the DFT code, Au2's d orbitals hold 9.66 electrons, and dxy + dx²−y² − (dxz + dyz)/2 − dz² is 0.00, with z along the axis of Vzz; Au3's d orbitals hold 9.64 electrons, and dxy + dx²−y² − (dxz + dyz)/2 − dz² is −0.01, with z along the axis of Vzz; Au4's d orbitals hold 9.64 electrons, and dxy + dx²−y² − (dxz + dyz)/2 − dz² is −0.01, with z along the axis of Vzz. These counts move charge from anions to cations, so they compare only between sites with like neighbours, and to about 0.03 electron. A positive imbalance makes Vzz more positive, but uneven p orbitals, which aren't counted, often outweigh it.", "The isomer shift is against a source in Pt, from the density at the nucleus by a straight line that is fitted to the measured shifts of 12 sites. It misses those by nearly a fifth of their range, so the shift isn't given as a value."]}, "run_times": {"this_property": ["r²SCAN single point with electric field gradients (8 atoms, 2,200 k-points): 4.2 min on 4 vCPUs (Intel Xeon).", "r²SCAN single point with electric field gradients on a coarser k-mesh as a check (8 atoms, 1,056 k-points): 66 s on 4 vCPUs (Intel Xeon).", "r²SCAN single point (8 atoms, 528 k-points): 51 s on 4 vCPUs (AMD EPYC).", "Together these used 25 vCPU-minutes."]}}